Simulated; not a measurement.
{"material": "amorphous SiO₂/largely crystalline HfO₂ with an oxide layer of Nb, at 3.6×10¹⁴ cations/cm²", "family": "thinner and thicker dipole layers between amorphous silica and largely crystalline hafnia", "design": {"dopant": "Nb", "codopant": null, "share": 50, "cations": 4}, "added_cations_1e14_per_cm2": {"Nb": 3.63}, "method": "Learned potentials made this structure. NEP89 quenched the two films, and PET-MAD relaxed them, and then, with every mass set to 25 u, melted the middle of the stack at 5000 K, held it at 3200 K for 4.5 ps, cooled it to 1400 K in 9 ps and then to 100 K, and relaxed it. r²SCAN at 500 eV (PAW, Γ point, dipole correction) then relaxed it for up to 12 steps, towards 0.12 eV/Å. Atoms tagged 0 stayed where the potentials put them, and those tagged 2 moved as one body. The undoped stacks' and crystalline oxides' values were calculated beforehand in the DFT code, with the same PAW files. A threshold shift is the vacuum step of a blank, which is the same stack with a layer of HfO₂, less this stack's. The blank's layer has as many cations as this one. What HSE06 adds to the blank is taken from a blank with eight. No cell was tested for whether bonds still join the silica to the hafnia.", "check_against_measurements": "At this dose the method failed its check. With La, Al and Y, mean shifts from the blank were 0.165 V off, where predicting no shift gives 0.166, though the three came out in the measured order. From the stack with no layer, which wasn't the check's zero, they were 0.05 V off. The measured values were interpolated or scaled from other doses, and the other elements and quantities are unchecked at this one. No measured shift was compared for Nb.", "limits": "There is no silicon channel, gate metal or fixed charge, and the layer was put at the interface by hand. The potentials have no explicit long-range electrostatics. PET-MAD's energies favour large dipoles more than r²SCAN's do, so it probably exaggerates differences between layers. The slab's free faces can set its gap. The melt's height is fixed by an assumed volume for each oxide, which the added thickness mostly repeats.", "note": "This is one small glass. Its step scatters from glass to glass by 0.6 to 1.2 V, depending on the layer, so only the mean of many is a prediction. A state's shares are as the DFT code divides it among the atoms, and another division would give other shares.", "zero_of_the_shifts": "The blank only adds HfO₂ to HfO₂, which should shift nothing, yet its vacuum step lies 0.21 ± 0.05 V from that of the stack with no layer, for an unknown cause. So the zero of these shifts is unsure by about that much, and those from the blank were mostly more negative than the measured ones.", "threshold_shift_of_all_cells_V": {"mean": -0.245, "standard_error": 0.067, "cells": 128, "mean_from_the_stack_with_no_layer": -0.032}, "r2SCAN": {"vacuum_step_hafnia_less_silica_eV": -1.101, "slab_gap_eV": 3.19, "highest_filled_state_shares": {"O": 0.94, "Si": 0.0, "Hf": 0.05, "Nb": 0.0}, "lowest_empty_state_shares": {"O": 0.33, "Si": 0.01, "Hf": 0.02, "Nb": 0.64}, "threshold_shift_V": -0.89, "largest_force_left_eV_per_angstrom": 0.115, "dopants": {"Nb": {"effective_coordination_number": 4.75, "oxygen_bond_angstrom": 1.924, "share_of_its_oxygens_on_Si": 0.42, "share_of_its_oxygens_on_Hf": 0.58}}, "Si_O_Si_bridges": 42, "oxygens_on_one_Si": 12, "O_O_bonds": 0}, "structure_from_the_learned_potentials": {"cell_angstrom": [10.5, 10.5, 28.0], "elements": "O O O Si O O O Si Si Si O O O O Si O O O O O O O O O O Si Si O O O Si Si O Si O O Si O O O Si Si Si O Si O O Si O O O O O O O O Si O Si O O Si Si O Si O Si Si O Si O O O Hf O O Hf O O Hf O O O Hf O O Hf Hf Hf O O Hf Hf O O O Hf Hf O O O O O O O Hf O Hf Hf Hf O O O O O O O Hf O O Hf O O Hf O Hf O O O Hf Hf O Hf O O O O O O O O Hf Hf O O O O O O Nb O Nb O O Nb Nb O O", "tags": "10011101101011011000001010011010111000100000101001110010001011000011011122122111111212222111221121222212211112121222111122112111111121211222212111111111111111", "positions_angstrom": [[6.65, 9.879, 12.347], [8.244, 7.063, 5.14], [1.873, 1.411, 6.959], [2.938, 5.996, 11.519], [0.539, 8.302, 11.307], [2.221, 6.216, 10.108], [1.326, 9.439, 7.228], [7.272, 6.719, 10.802], [9.979, 2.706, 9.674], [7.905, 9.722, 8.435], [5.256, 3.579, 12.808], [9.821, 8.393, 6.418], [8.491, 7.503, 11.591], [2.874, 7.56, 12.02], [4.308, 3.884, 6.348], [2.142, 4.694, 12.211], [5.65, 3.558, 10.204], [9.495, 9.501, 8.765], [7.973, 9.884, 5.224], [5.726, 4.216, 5.625], [7.394, 2.097, 5.492], [3.8, 10.243, 7.453], [1.664, 5.915, 15.2], [7.485, 3.846, 7.541], [7.589, 6.107, 9.316], [7.238, 3.66, 5.928], [0.405, 1.994, 6.708], [9.195, 1.896, 10.892], [6.959, 5.391, 11.695], [1.698, 5.361, 7.695], [3.559, 0.553, 12.159], [2.68, 9.256, 8.076], [3.133, 3.934, 10.105], [2.196, 3.333, 11.246], [0.069, 2.41, 13.301], [7.784, 0.582, 7.554], [1.443, 4.853, 6.164], [3.001, 4.612, 5.654], [4.498, 5.679, 11.456], [8.394, 4.509, 5.15], [8.338, 4.94, 8.399], [3.43, 1.327, 7.349], [1.965, 6.646, 8.634], [0.536, 7.417, 8.691], [6.008, 9.484, 10.935], [4.382, 4.26, 7.952], [9.239, 4.125, 9.46], [0.031, 8.687, 7.821], [7.431, 8.528, 7.397], [2.399, 9.347, 9.71], [2.971, 2.035, 11.823], [4.602, 10.339, 11.062], [0.649, 3.451, 6.072], [0.347, 5.81, 5.361], [6.954, 9.968, 9.705], [4.195, 2.248, 6.261], [9.213, 5.822, 5.676], [9.158, 5.789, 7.303], [5.607, 4.509, 11.553], [9.852, 1.128, 5.828], [2.274, 10.069, 12.174], [1.389, 7.494, 15.138], [8.248, 0.815, 6.001], [3.086, 7.684, 8.015], [8.273, 8.459, 5.981], [10.147, 2.132, 8.104], [2.085, 8.783, 11.224], [4.337, 3.357, 9.264], [3.798, 1.894, 8.821], [9.465, 1.496, 12.486], [0.884, 2.932, 10.425], [6.059, 7.847, 10.762], [9.324, 0.964, 20.584], [5.4, 9.801, 21.285], [5.18, 6.122, 18.902], [4.126, 2.658, 22.483], [5.599, 6.122, 20.972], [2.75, 8.4, 14.882], [9.768, 7.918, 19.872], [9.474, 3.705, 18.249], [0.264, 7.866, 14.012], [2.059, 6.559, 19.172], [5.127, 4.13, 16.613], [3.019, 7.684, 22.229], [7.596, 4.36, 17.612], [1.232, 4.334, 20.79], [5.493, 2.588, 20.942], [7.953, 0.922, 22.121], [0.562, 6.331, 20.772], [4.112, 0.618, 13.672], [0.057, 10.222, 18.49], [6.113, 9.49, 17.322], [2.779, 4.337, 22.092], [3.58, 9.639, 22.678], [9.126, 3.757, 20.273], [7.464, 6.775, 19.918], [0.161, 2.532, 21.049], [1.821, 0.827, 18.362], [6.199, 8.07, 21.774], [7.048, 5.909, 22.47], [3.986, 4.242, 20.447], [6.514, 4.307, 20.566], [9.736, 9.274, 16.214], [8.913, 9.443, 22.083], [1.325, 8.279, 21.32], [4.154, 4.407, 18.392], [10.32, 5.531, 18.65], [3.752, 10.44, 15.524], [6.334, 2.444, 17.07], [8.174, 7.543, 21.644], [0.485, 2.308, 18.908], [9.322, 2.591, 22.602], [8.152, 2.034, 17.989], [1.648, 2.667, 22.655], [1.75, 6.093, 22.534], [1.303, 0.676, 21.114], [5.25, 2.733, 18.762], [7.069, 6.192, 18.045], [5.989, 2.47, 15.049], [7.349, 0.399, 16.086], [10.411, 9.772, 20.521], [4.053, 7.712, 20.571], [0.102, 4.07, 16.451], [0.894, 2.784, 15.123], [6.337, 10.478, 22.86], [4.458, 7.282, 15.561], [5.396, 9.187, 19.124], [10.219, 1.508, 15.944], [2.201, 0.892, 16.435], [3.501, 7.96, 18.66], [1.436, 5.562, 17.308], [8.053, 9.29, 18.116], [8.086, 4.235, 21.968], [2.932, 3.096, 14.814], [6.616, 0.86, 20.556], [2.424, 9.596, 18.989], [3.477, 6.391, 17.076], [6.847, 2.674, 22.451], [9.478, 5.968, 21.98], [4.003, 0.862, 20.607], [4.204, 5.95, 22.491], [9.098, 0.488, 17.139], [2.879, 1.058, 22.253], [0.962, 7.64, 16.778], [5.004, 0.775, 16.906], [4.047, 8.931, 16.924], [5.562, 9.31, 14.987], [4.778, 5.676, 14.476], [2.417, 3.88, 17.754], [7.113, 10.353, 14.114], [8.112, 1.371, 13.406], [4.676, 3.756, 14.638], [8.671, 6.836, 16.972], [9.918, 10.405, 12.392], [9.712, 8.563, 12.606], [9.684, 8.158, 17.64], [8.342, 9.064, 14.092], [6.131, 7.444, 16.739]]}, "structure_after_r2SCAN": {"cell_angstrom": [10.5, 10.5, 28.0], "elements": "O O O Si O O O Si Si Si O O O O Si O O O O O O O O O O Si Si O O O Si Si O Si O O Si O O O Si Si Si O Si O O Si O O O O O O O O Si O Si O O Si Si O Si O Si Si O Si O O O Hf O O Hf O O Hf O O O Hf O O Hf Hf Hf O O Hf Hf O O O Hf Hf O O O O O O O Hf O Hf Hf Hf O O O O O O O Hf O O Hf O O Hf O Hf O O O Hf Hf O Hf O O O O O O O O Hf Hf O O O O O O Nb O Nb O O Nb Nb O O", "tags": "10011101101011011000001010011010111000100000101001110010001011000011011122122111111212222111221121222212211112121222111122112111111121211222212111111111111111", "positions_angstrom": [[6.697, 9.996, 12.309], [8.244, 7.063, 5.14], [1.873, 1.411, 6.959], [2.995, 5.892, 11.484], [0.594, 8.203, 11.27], [2.299, 6.128, 10.061], [1.326, 9.439, 7.228], [7.338, 6.696, 10.835], [10.02, 2.72, 9.64], [7.905, 9.722, 8.435], [5.494, 3.323, 12.673], [9.821, 8.393, 6.418], [8.558, 7.465, 11.62], [2.951, 7.469, 11.952], [4.308, 3.884, 6.348], [2.149, 4.629, 12.191], [5.755, 3.566, 10.107], [9.495, 9.501, 8.765], [7.973, 9.884, 5.224], [5.726, 4.216, 5.625], [7.394, 2.097, 5.492], [3.8, 10.243, 7.453], [1.842, 5.672, 15.032], [7.485, 3.846, 7.541], [7.604, 6.105, 9.326], [7.238, 3.66, 5.928], [0.405, 1.994, 6.708], [9.275, 1.854, 10.814], [7.032, 5.346, 11.7], [1.698, 5.361, 7.695], [3.582, 0.454, 12.143], [2.68, 9.256, 8.076], [3.251, 3.873, 10.191], [2.22, 3.259, 11.249], [0.282, 2.36, 13.093], [7.784, 0.582, 7.554], [1.443, 4.853, 6.164], [3.001, 4.612, 5.654], [4.56, 5.556, 11.544], [8.394, 4.509, 5.15], [8.338, 4.94, 8.399], [3.43, 1.327, 7.349], [1.965, 6.646, 8.634], [0.536, 7.417, 8.691], [6.042, 9.457, 10.95], [4.382, 4.26, 7.952], [9.261, 4.133, 9.45], [0.031, 8.687, 7.821], [7.431, 8.528, 7.397], [2.412, 9.344, 9.712], [2.963, 1.927, 11.812], [4.611, 10.26, 11.034], [0.649, 3.451, 6.072], [0.347, 5.81, 5.361], [6.944, 9.93, 9.691], [4.195, 2.248, 6.261], [9.213, 5.822, 5.676], [9.158, 5.789, 7.303], [5.716, 4.422, 11.519], [9.852, 1.128, 5.828], [2.32, 9.951, 12.207], [1.601, 7.26, 15.006], [8.248, 0.815, 6.001], [3.086, 7.684, 8.015], [8.273, 8.459, 5.981], [10.147, 2.132, 8.104], [2.121, 8.702, 11.209], [4.394, 3.337, 9.252], [3.798, 1.894, 8.821], [9.642, 1.42, 12.363], [0.96, 2.941, 10.32], [6.116, 7.818, 10.845], [9.621, 0.59, 20.403], [5.697, 9.427, 21.104], [5.48, 5.749, 18.696], [4.423, 2.284, 22.301], [5.896, 5.747, 20.791], [2.997, 8.122, 14.762], [10.06, 7.562, 19.695], [9.744, 3.389, 18.104], [0.44, 7.726, 13.955], [2.386, 6.179, 18.996], [5.411, 3.661, 16.42], [3.317, 7.31, 22.047], [7.87, 4.041, 17.444], [1.529, 3.96, 20.608], [5.79, 2.214, 20.761], [8.25, 0.547, 21.939], [0.859, 5.956, 20.591], [4.184, 0.49, 13.639], [0.394, 9.883, 18.336], [6.421, 9.152, 17.147], [3.076, 3.963, 21.91], [3.878, 9.265, 22.496], [9.426, 3.396, 20.108], [7.767, 6.391, 19.726], [0.458, 2.158, 20.868], [2.211, 0.489, 18.346], [6.496, 7.696, 21.592], [7.345, 5.535, 22.288], [4.283, 3.867, 20.265], [6.811, 3.933, 20.384], [9.986, 8.984, 16.06], [9.211, 9.068, 21.901], [1.622, 7.905, 21.138], [4.44, 4.045, 18.213], [10.638, 5.188, 18.534], [3.977, 10.106, 15.448], [6.631, 2.026, 16.943], [8.472, 7.169, 21.462], [0.76, 1.949, 18.713], [9.619, 2.217, 22.42], [8.479, 1.718, 17.85], [1.946, 2.293, 22.473], [2.047, 5.718, 22.352], [1.601, 0.301, 20.932], [5.551, 2.374, 18.604], [7.36, 5.877, 17.84], [6.213, 1.914, 14.857], [7.642, 0.158, 16.067], [10.708, 9.397, 20.339], [4.35, 7.337, 20.389], [0.321, 3.817, 16.306], [1.085, 2.614, 14.924], [6.634, 10.104, 22.678], [4.714, 6.951, 15.388], [5.721, 8.783, 18.946], [10.512, 1.209, 15.654], [2.493, 0.551, 16.437], [3.811, 7.584, 18.488], [1.705, 5.26, 17.146], [8.362, 8.969, 17.976], [8.383, 3.861, 21.786], [3.128, 2.886, 14.683], [6.914, 0.486, 20.374], [2.738, 9.197, 18.848], [3.77, 6.034, 16.878], [7.144, 2.3, 22.269], [9.775, 5.593, 21.798], [4.3, 0.488, 20.425], [4.502, 5.575, 22.31], [9.495, 0.214, 16.981], [3.176, 0.683, 22.072], [1.254, 7.381, 16.668], [5.259, 0.412, 16.867], [4.36, 8.555, 16.767], [5.808, 9.17, 14.86], [5.016, 5.264, 14.405], [2.691, 3.571, 17.58], [7.194, 10.496, 14.05], [8.325, 1.387, 13.317], [4.909, 3.363, 14.507], [9.009, 6.486, 16.823], [10.092, 10.35, 12.275], [9.81, 8.513, 12.631], [9.949, 7.863, 17.499], [8.505, 9.197, 13.961], [6.432, 7.107, 16.488]]}, "run_times": ["melt and quench of 2 cells with the learned potential PET-MAD, 64 runs (158 atoms): 1,985 to 5,702 s each on 4 vCPUs (AMD EPYC, Intel Xeon).", "r²SCAN relaxation, 128 runs (158 atoms): 85 to 743 s each on 16 vCPUs (AMD EPYC, Intel Xeon).", "HSE06 single point, 4 runs (158 atoms): 402 to 542 s each on 16 vCPUs (AMD EPYC)."]}